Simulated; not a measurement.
{"formula": "K2MnNp2Se6", "space_group": "C2/m", "property": "relaxed structure and formation energy", "method": {"name": "r²SCAN+rVV10", "program": "dft", "known_error": "On compounds of Pa to Cm in our tests, with or without rVV10, it missed over 50 measured formation enthalpies by 0.07 to 0.08 eV per atom and 147 volumes by 2.2% on average."}, "notes": ["A learned potential took the relaxation's first steps, and DFT finished it. No distortion of lower symmetry was looked for, except any that an order of spins or orbitals brings, so the crystal may be unstable against one.", "The values with spin–orbit coupling rest on a further run, with no atom moved and the spins started along c. All the others leave it out. With Pa to Cm we haven't tested the coupling's effect on the formation energy against measurement, and it can differ much between functionals and between programs.", "The hull is built from a list of measured and predicted phases of these elements, in the same method. Most of those were relaxed by a learned potential and then loosely by DFT, which in a few left the potential's cell as it was.", "In our tests the cohesive energies of 22 transition metals missed by 0.4 eV per atom on average, and a compound carries its elements' errors in proportion.", "In our tests the cohesive energies of Th to Cm missed by up to 1 eV per atom.", "A label such as Se1 counts that element's sites, in the structure's order.", "The formation energy is relative to bcc K, antiferromagnetic δ-Mn (lower in r²SCAN+rVV10 than its usual form), α-Np and trigonal Se.", "Our list of phases has no other structure of this formula, so none was compared.", "A partly filled 5f shell has several states in r²SCAN, and a calculation can end in one that is up to 0.1 eV per atom above the lowest, with another gap and another ranking of the magnetic orders.", "The moments on neptunium are the spins alone, without the orbital moment, which opposes the spin and is usually as large or larger. The real moments on neptunium, and their order, may be quite different, or they may vanish.", "Neptunium has no stable isotope, so this crystal is radioactive.", "r²SCAN+rVV10 can choose the wrong magnetic order, or give one to a crystal that really has none."], "structure": {"cell": {"a": 7.055, "b": 12.205, "c": 8.045, "beta": 106.91}, "sites": [["K", "4g", 0, 0.1661, 0], ["Mn", "2c", 0, 0, 0.5], ["Np", "4h", 0, 0.3337, 0.5], ["Se", "4i", 0.2588, 0, 0.3011], ["Se", "8j", 0.2313, 0.1646, 0.701]], "relaxed_in": "r²SCAN+rVV10", "before_relaxation": {"source": "a calculated one from the Alexandria database", "space_group": "C2/m", "cell": {"a": 7.043, "b": 12.226, "c": 8.199, "beta": 106.54}, "sites": [["K", "4g", 0, 0.1656, 0], ["Mn", "2c", 0, 0, 0.5], ["Np", "4h", 0, 0.3336, 0.5], ["Se", "4i", 0.263, 0, 0.3054], ["Se", "8j", 0.231, 0.1659, 0.6965]]}}, "values": {"formation_energy_eV_per_atom": -1.473, "energy_above_hull_meV_per_atom": 40, "cohesive_energy_eV_per_atom": 4.32, "band_gap_eV": 0.87, "gap_is_direct": false, "least_direct_gap_eV": 0.88, "density_g_per_cm3": 5.42, "volume_Å3_per_atom": 30.13, "magnetic_order": "antiferromagnetic", "kind_of_order_is_decided_in_this_method": true, "net_moment_μB_per_formula_unit": 0.0, "formation_energy_with_spin_orbit_eV_per_atom": -1.468, "band_gap_with_spin_orbit_eV": 0.82, "dimensions_of_bonding": 3, "is_polar": false, "nearest_neighbours_Å": {"Mn–Se": 2.76, "Np–Se": 2.83, "K–Se": 3.28}, "neighbours": {"K": "6 Se (4 at 3.28 and 2 at 3.32 Å) [KSe₆ octahedron, angles 75 to 104°]", "Mn": "6 Se (2 at 2.76 and 4 at 2.79 Å) [MnSe₆ octahedron]", "Np": "6 Se at 2.83 Å [NpSe₆ octahedron, angles 86 to 94°]", "Se1": "1 Mn at 2.76 Å, 2 Np at 2.83 Å and 2 K at 3.28 Å", "Se2": "1 Mn at 2.79 Å, 2 Np at 2.83 Å and 2 K at 3.28 and 3.32 Å"}, "lowest_mixture_of_other_formulas": [{"formula": "K2NpSe3", "space_group": "C2/m", "share_of_atoms": 0.364, "formation_energy_eV_per_atom": -1.635, "structure_is_from": "Alexandria"}, {"formula": "NpSe2", "space_group": "Pbcm", "share_of_atoms": 0.364, "formation_energy_eV_per_atom": -1.643, "structure_is_by_analogy": true}, {"formula": "K2Mn3Se4", "space_group": "Ibam", "share_of_atoms": 0.273, "formation_energy_eV_per_atom": -1.179, "structure_is_by_analogy": true}], "energy_above_that_mixture_meV_per_atom": 40}, "notes_on_the_results": {"notes": ["Through its 6 Se, Mn shares edges with 6 Np. Through its 6 Se, Np shares edges with 3 Mn and 3 Np. That count leaves out K.", "Its gap is called direct or indirect in the zone of the magnetic cell, which is twice as large as the crystal's primitive cell and folds its bands. r²SCAN puts the filled 5f levels of neptunium too high and the empty ones too low, so the real gap may be much wider than r²SCAN's."]}, "run_times": {"relaxation_and_ground_state": ["The learned potential PET-OMat, first guess at the structure, which DFT may not use (11 atoms): 9 s on 4 vCPUs (AMD EPYC).", "r²SCAN+rVV10 single point (11 atoms, 30 k-points, spin-polarised): 7.3 min on 4 vCPUs (Intel Xeon).", "r²SCAN+rVV10 single point, 17 runs (spin-polarised): from 36 s (11 atoms, 100 k-points, light settings) to 6.7 min (22 atoms, 48 k-points, light settings) on 16 vCPUs, summing to 35 min.", "r²SCAN+rVV10 relaxation, 4 runs (spin-polarised): from 5.2 min (11 atoms, 63 k-points, 5 steps) to 6.6 min (22 atoms, 32 k-points, 5 steps) on 16 vCPUs (Intel Xeon), summing to 24 min.", "r²SCAN+rVV10 single point with band energies, 3 runs (22 atoms, spin-polarised): from 2.3 min (24 k-points, bands at 12 k-points) to 5.6 min (72 k-points, bands at 79 k-points) on 16 vCPUs (Intel Xeon), summing to 12 min.", "r²SCAN+rVV10+SOC single point with band energies (22 atoms, 24 k-points, bands at 12 k-points): 17 min on 16 vCPUs (Intel Xeon).", "Together these used 24 vCPU-hours."]}}